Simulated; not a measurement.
{"formula": "Rh4AgIn5", "space_group": "P4/mmm", "property": "plasma frequency and Fermi velocity", "method": {"name": "r²SCAN", "program": "The DFT code and BoltzTraP2 26.3.1", "known_error": "In our tests on 28 metals, its plasma frequencies missed the measured ones by 13% in the median and were mostly too high, most of all in the magnets Fe and FeSn, at 1.7 and 2.6 times the measured."}, "notes": ["BoltzTraP2 interpolated the bands from 1984 irreducible k-points. The sums over the Fermi surface are at 300 K, without spin–orbit coupling. The plasma frequency is Drude's, unscreened. All electrons are taken to have one mean free path λ, which isn't calculated. Correlations that make electrons heavier are left out."], "values": {"plasma_frequency_eV": 4.74, "rms_fermi_velocity_1e5_m_per_s": 6.33, "resistivity_times_mean_free_path_1e-16_ohm_m2": 15.3, "lowest_plasma_frequency_eV": 4.45, "highest_plasma_frequency_eV": 5.27, "resistivity_times_mean_free_path_along_best_axis_1e-16_ohm_m2": 12.1, "resistivity_times_mean_free_path_along_worst_axis_1e-16_ohm_m2": 17.6}, "structure": {"cell": {"a": 3.15, "c": 17.272}, "sites": [["Rh", "2g", 0, 0, 0.2111], ["Rh", "2g", 0, 0, 0.4044], ["Ag", "1a", 0, 0, 0], ["In", "1d", 0.5, 0.5, 0.5], ["In", "2h", 0.5, 0.5, 0.1156], ["In", "2h", 0.5, 0.5, 0.3079]], "relaxed_in": "r²SCAN", "starting_structure": "a calculated one from the Alexandria database"}, "ground_state": {"method": "r²SCAN", "program": "dft", "energy_above_hull_meV_per_atom": 58, "magnetic_order": "none"}, "notes_on_the_results": {"notes": ["The plasma frequency is 4.45 eV in the ab plane and 5.27 along c, with a root mean square of 4.74. On their own k-mesh, these sums have 0.37 states per eV and atom at the Fermi level.", "The resistivity times λ is 17.6 × 10⁻¹⁶ Ω m² in the ab plane and 12.1 along c, with a harmonic mean of 15.3."]}, "run_times": {"this_property": ["r²SCAN single point with band energies (10 atoms, 324 k-points, bands at 63 k-points): 14 s on 4 vCPUs (AMD EPYC).", "r²SCAN single point with band energies, 9 runs (10 atoms, 324 k-points): from 9 s (bands at 144 k-points) to 25 s (bands at 992 k-points) on 16 vCPUs (AMD EPYC), summing to 2.7 min.", "BoltzTraP2, band interpolation and Boltzmann transport, 5 runs (10 atoms): from 8 s (10 bands, 63 irreducible k-points) to 39 s (12 bands, 1,984 irreducible k-points) on 4 vCPUs (AMD EPYC), summing to 80 s.", "Together these used 49 vCPU-minutes."]}}